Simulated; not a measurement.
{"formula": "Mg8Sn3Ge", "space_group": "Pm-3m", "property": "spin–orbit splittings at the band edges", "method": {"name": "r²SCAN with spin–orbit coupling", "program": "dft", "known_error": "In our tests on 11 semiconductors with no atom heavier than tellurium, r²SCAN's split-off energies were typically 5% under the measured ones (in Carrier and Wei, arXiv:cond-mat/0403409), while its gaps are usually too narrow, and its spin splittings have had only one test against measurement (Sakano et al., arXiv:1205.3005)."}, "notes": ["The bands, and so the gap, were made self-consistent with spin–orbit coupling, with no atom moved.", "The crystal has an inversion, which with time reversal keeps every level twofold, so no band's spins are split.", "The remaining notes are on the crystal's structure and ground state.", "The ground state's two gaps alone don't show whether spin–orbit coupling has inverted the bands.", "With spin–orbit coupling a gap in r²SCAN is usually too narrow, unless the bands are inverted, so it needn't be nearer the real one than the gap without."], "caution": "Some of these results are doubtful; see the notes after them.", "values": {"r²SCAN_gap_without_the_coupling_eV": 0.36, "r²SCAN_gap_with_the_coupling_eV": 0.22, "valence_top_at": "Γ", "conduction_bottom_at": "Γ", "valence_split_off_energy_eV": 0.42, "valence_spin_splitting_meV": 0, "valence_spin_splitting_coefficient_α_eV_Å": 0, "conduction_spin_splitting_meV": 0, "conduction_spin_splitting_coefficient_α_eV_Å": 0}, "structure": {"cell": {"a": 6.665}, "sites": [["Mg", "8g", 0.2449, 0.2449, 0.2449], ["Sn", "3c", 0, 0.5, 0.5], ["Ge", "1a", 0, 0, 0]], "relaxed_in": "r²SCAN", "starting_structure": "a calculated one from the Alexandria database"}, "ground_state": {"method": "r²SCAN", "program": "dft", "energy_above_hull_meV_per_atom": 12, "magnetic_order": "none"}, "notes_on_the_results": {"notes": ["In so narrow a gap the coupling may have inverted the bands, which this calculation doesn't check.", "Without the coupling, the valence edge at Γ is a threefold level. With it, the edge there is fourfold, counting spins, and a twofold level lies 422 meV lower, which is the split-off energy.", "Without the coupling, the conduction edge isn't a threefold level that lies clear of the other bands, so it gets no split-off energy.", "The remaining notes are on the crystal's structure and ground state.", "In r²SCAN, a gap as narrow as this crystal's is often half the real one, or less."]}, "run_times": {"this_property": ["r²SCAN+SOC single point with band energies (12 atoms, 54 k-points, with a search for the band edges over many further k-points): 9 s on 16 vCPUs (AMD EPYC)."]}}